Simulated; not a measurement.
{"formula": "Ba3ZnGe2O8", "space_group": "P-3m1", "property": "band gap", "method": {"name": "HSE06, without phonons or spin–orbit coupling, but for the values that name the coupling", "program": "dft", "known_error": "In our tests on crystals other than halides to which it gave 4 to 6 eV, HSE06 missed 14 measured band gaps by 0.4 eV on average, nearly always too narrow, and 28 edges of absorption by as much, either way."}, "notes": ["HSE06's band edges were sought on its k-mesh, at points where the ground state's bands lie at or near their edges, and where its own levels pointed to a narrower gap. So a place that symmetry doesn't fix is usually taken from those bands, and is only rough.", "Coordinates of k are in the reciprocal axes of the conventional cell."], "structure": {"cell": {"a": 5.727, "c": 7.393}, "sites": [["Ba", "1a", 0, 0, 0], ["Ba", "2d", "1/3", "2/3", 0.342], ["Zn", "1b", 0, 0, 0.5], ["Ge", "2d", "1/3", "2/3", 0.7744], ["O", "2d", "1/3", "2/3", 0.0066], ["O", "6i", 0.1687, 0.8313, 0.6803]], "relaxed_in": "r²SCAN", "starting_structure": "a calculated one from the Alexandria database"}, "values": {"band_gap_eV": 5.15, "gap_type": "indirect", "valence_top_at": "near k = (0.25, 0, 0.2)", "conduction_bottom_at": "Γ", "least_direct_gap_eV": 5.3, "least_direct_gap_at": "Γ", "band_gap_with_spin_orbit_eV": 5.14}, "ground_state": {"method": "r²SCAN", "program": "dft", "energy_above_hull_meV_per_atom": 42, "band_gap_eV": 4.08, "magnetic_order": "none"}, "notes_on_the_results": {"notes": ["The gap with spin–orbit coupling is HSE06's, less the 0.01 eV that the coupling takes from the gap in r²SCAN on this structure."]}, "run_times": {"this_property": ["HSE06 single point with band energies (14 atoms, 36 k-points, bands at 4 k-points): 11 s on 16 vCPUs (AMD EPYC).", "r²SCAN+SOC single point with band energies (14 atoms, 48 k-points, with a search for the band edges over many further k-points): 10 s on 16 vCPUs (AMD EPYC).", "Together these used 5.6 vCPU-minutes.", "Of these, the runs added for a study of the band edges with spin–orbit coupling (methods run: r²SCAN+SOC) used 2.7 vCPU-minutes.", "A calculation may also rest on runs that weren't added for it."]}}